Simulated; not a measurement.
{"formula": "La2SnO2", "space_group": "I4/mmm", "property": "band gap", "method": {"name": "HSE06, without phonons or spin–orbit coupling, but for the values that name the coupling", "program": "dft", "known_error": "In our tests HSE06 closed several narrow gaps, of up to 0.3 eV, and an optical one of 0.75 eV. A zero can also be false where the real crystal has a lower symmetry."}, "notes": ["The calculation keeps the crystal's symmetry, so it could miss a gap that needs orbitals or charges to order, or atoms to pair."], "structure": {"cell": {"a": 4.011, "c": 14.879}, "sites": [["La", "4e", 0, 0, 0.3334], ["Sn", "2a", 0, 0, 0], ["O", "4d", 0, 0.5, 0.25]], "relaxed_in": "r²SCAN", "starting_structure": "a calculated one from the Alexandria database"}, "values": {"band_gap_eV": 0.0, "band_gap_with_spin_orbit_eV": 0.0}, "ground_state": {"method": "r²SCAN", "program": "dft", "energy_above_hull_meV_per_atom": 0, "band_gap_eV": 0.0, "band_gap_with_spin_orbit_eV": 0.0, "magnetic_order": "none"}, "notes_on_the_results": {"notes": ["When HSE06 is made self-consistent with spin–orbit coupling, there is still no gap."]}, "run_times": {"this_property": ["HSE06 single point with band energies (5 atoms, 147 k-points, bands at 5 k-points): 37 s on 16 vCPUs (AMD EPYC).", "r²SCAN+SOC single point with band energies (5 atoms, 243 k-points, with a search for the band edges): 15 s on 16 vCPUs (AMD EPYC).", "HSE06+SOC single point with band energies (5 atoms, 147 k-points, bands at 4 k-points): 2.8 min on 16 vCPUs (AMD EPYC).", "Together these used 59 vCPU-minutes."]}}